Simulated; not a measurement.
{"formula": "Cs2HgI4", "space_group": "P2_1/m", "property": "band gap", "method": {"name": "HSE06, without phonons or spin–orbit coupling, but for the values that name the coupling", "program": "dft", "known_error": "In our tests on 150 semiconductors to which it gave 1 to 4 eV, HSE06 missed the measured gap by 0.3 eV on average, and was up to about 1 eV too narrow in ionic ones."}, "notes": ["The change that spin–orbit coupling makes to the gap is from HSE06 made self-consistent with it.", "In our tests on 16 gaps under 4 eV, HSE06 with the coupling was 0.2 eV narrower than measured on average, and it can be 1 eV narrower in an ionic crystal.", "The remaining notes are on the crystal's structure and ground state.", "A measured crystal that otherwise matches it is reported with a distortion to a lower symmetry, which the calculated one lacks."], "values": {"band_gap_eV": 2.82, "gap_type": "direct", "valence_top_at": "Γ", "conduction_bottom_at": "Γ", "least_direct_gap_eV": 2.82, "band_gap_with_spin_orbit_eV": 2.61, "least_direct_gap_with_spin_orbit_eV": 2.61}, "structure": {"cell": {"a": 7.735, "b": 8.29, "c": 11.008, "beta": 110.67}, "sites": [["Cs", "2e", 0.1935, 0.25, 0.0357], ["Cs", "2e", 0.2991, 0.25, 0.5915], ["Hg", "2e", 0.8126, 0.25, 0.222], ["I", "2e", 0.5779, 0.25, 0.3635], ["I", "2e", 0.6376, 0.25, 0.9469], ["I", "4f", 0.0514, 0.5169, 0.2863]], "relaxed_in": "r²SCAN+rVV10", "starting_structure": "a calculated one from the Materials Project"}, "ground_state": {"method": "r²SCAN+rVV10", "program": "dft", "energy_above_hull_meV_per_atom": 0, "band_gap_eV": 2.23, "band_gap_with_spin_orbit_eV": 2.05, "magnetic_order": "none"}, "run_times": {"this_property": ["HSE06 single point with band energies (14 atoms, 18 k-points, bands at 5 k-points): 31 s on 32 vCPUs (AMD EPYC).", "HSE06 single point (14 atoms, 6 k-points): 15 s on 16 vCPUs (AMD EPYC).", "HSE06+SOC single point (14 atoms, 6 k-points): 84 s on 16 vCPUs (AMD EPYC).", "Together these used 43 vCPU-minutes."]}}